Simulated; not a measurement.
{"formula": "Y3CrGa3Ge2", "space_group": "P-62m", "property": "magnetocrystalline anisotropy and orbital moments", "method": {"name": "r²SCAN with spin–orbit coupling, in the projected form, by second variation, summed by tetrahedra", "program": "dft", "known_error": "On 20 ferromagnetic metals in our tests, given their measured structures and orders, it had the measured easy direction for 16 and the anisotropy constant within a factor of two for 10, but another order can reverse its sign. r²SCAN has no unique form for spins that can tilt. On 60 random magnets with small cells, in the DFT code but with smearing, older PAW data and coarser k-meshes, the spin–orbit part in its multicollinear form, which we trust less, differed from the projected form's by a median of 21%, and had the other sign for 6. In the projected form, second variation came within 10% of self-consistent runs for 56 of the 58 of those that had both."}, "notes": ["The anisotropy is for 0 K, and includes the dipolar energy. We haven't tested the orbital moments against measurements.", "The remaining notes are on the crystal's structure and ground state.", "r²SCAN puts the magnetic metals Cr, Fe and Co too low in energy beside many of their compounds, so one that has been made can seem unstable, most of all where that element is among its competing phases.", "r²SCAN can give a metal moments that are too large, or that the real one lacks, and can choose the wrong order."], "values": {"anisotropy_constant_MJ_per_m3": 0.071, "anisotropy_energy_meV_per_magnetic_atom": 0.08, "easy_axis": "c", "direction_is_clear_of_the_k_point_error": true, "orbital_moments_μB": {"spins along c": {"Y": -0.004, "Cr": -0.016}, "spins along a": {"Y": -0.001, "Cr": -0.016}}}, "structure": {"cell": {"a": 7.02, "c": 4.202}, "sites": [["Y", "3f", 0.413, 0, 0], ["Cr", "1a", 0, 0, 0], ["Ga", "3g", 0.7615, 0, 0.5], ["Ge", "2d", "1/3", "2/3", 0.5]], "relaxed_in": "r²SCAN", "starting_structure": "a calculated one from the Alexandria database"}, "ground_state": {"method": "r²SCAN", "program": "dft", "energy_above_hull_meV_per_atom": 43, "magnetic_order": "antiferromagnetic"}, "notes_on_the_results": {"notes": ["In the calculated order, spins are opposed in all of the Cr–Cr pairs at 4.20 Å. The real crystal's pattern can be another.", "Spin–orbit coupling is added to the collinear state by second variation. In r²SCAN the spin moments within atomic spheres are Y ±0.04, Cr ±3.19 μB.", "The easy axis is c. Spins at right angles to it, along a, cost 0.080 meV per magnetic atom more, so K = 0.071 MJ/m³, to within about 0.003 from the k-points and how they are summed.", "In meV per magnetic atom, the energy along a less that along c is made of +0.113 from spin–orbit coupling in second variation with smearing, +0.003 from removing the smearing and −0.036 from the dipolar fields between the atoms (without a sample's shape). Half the change in each element's spin–orbit energy is Y +0.025, Cr +0.029, Ga +0.063, Ge −0.005. That splits what two elements cause together equally between them, and would add up to the first part if second order were exact.", "Orbital moments are means over a site's atoms, projected on orthogonalised (Löwdin) atomic orbitals, in second variation, and positive where parallel to the atom's spin.", "The dipolar part is summed over the spin density of the run without spin–orbit coupling. It leaves out each atom's field on itself, taking an atom to be all the points that lie nearest to it. With touching spheres as the atoms, it would be −0.042 meV per magnetic atom, in place of −0.036.", "In its projected form, r²SCAN sees the spin density only along the direction that is being tested, so a tilt of the spins away from that direction has no exchange field.", "The finest k-mesh has 1,080 points. The directions' energies are summed on it by tetrahedra, which have no smearing but converge more slowly with the k-mesh. The density, the spin and orbital moments and the elements' shares have a Gaussian smearing of 0.1 eV. The PAW data and the cutoff, of 528 eV, are the defaults of the DFT code."]}, "run_times": {"this_property": ["r²SCAN single point (18 atoms, 135 k-points, spin-polarised): 17 s on 8 vCPUs (Intel Xeon).", "NumPy and SciPy, dipolar sum over the spin density: 6 s on 8 vCPUs (Intel Xeon).", "r²SCAN single point with force-theorem magnetic anisotropy, continued from the converged state (18 atoms, 135 k-points, 1,080-point k-mesh for the non-self-consistent bands, spin-polarised): 4.0 min on 8 vCPUs (Intel Xeon).", "Together these used 35 vCPU-minutes."]}}